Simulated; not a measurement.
{"formula": "In2AlN3", "space_group": "Cmc2_1", "property": "point defect", "of": {"defect": "N vacancy", "site": ["N", "8b", 0.1512, 0.1817, 0.601]}, "method": {"name": "r²SCAN supercell at one k-point, searched from several starting structures in PBEsol, corrected for its size, and set against HSE06's band edges", "program": "VASP 6.6.1, with our DFT code for the band edges and the permittivity, and pydefect 0.10.1 for the correction", "known_error": "Seven anion vacancies' levels were 0.6 eV from measured ones on average; formation energies were 0.5 eV off for Schottky and Frenkel pairs, nearly all in halides, and a like calculation of neutral oxygen vacancies was 0.8 eV off."}, "notes": ["The remaining notes are on the crystal's structure and ground state.", "The gap in r²SCAN is typically 20 to 30% too narrow, by our tests."], "caution": "Some of these results are doubtful; see the notes after them.", "structure": {"cell": {"a": 10.206, "b": 5.874, "c": 5.442}, "sites": [["In", "8b", 0.1619, 0.1736, 0], ["Al", "4a", 0, 0.341, 0.4976], ["N", "4a", 0, 0.3681, 0.1487], ["N", "8b", 0.1512, 0.1817, 0.601]], "relaxed_in": "r²SCAN", "starting_structure": "a calculated one from the Alexandria database"}, "values": {"host_band_gap_eV": 2.06, "stable_charges": [3, 2, 1, 0], "transition_levels": [{"charges": "+3/+2", "above_valence_band_eV": 0.34, "below_conduction_band_eV": 1.73}, {"charges": "+2/+1", "above_valence_band_eV": 0.44, "below_conduction_band_eV": 1.62}, {"charges": "+1/0", "above_valence_band_eV": 2.04, "below_conduction_band_eV": 0.02, "kind": "shallow donor"}], "formation_energy_with_fermi_level_at_valence_band_top_eV": {"+3": -0.76, "+2": -0.42, "+1": 0.02, "0": 2.06}, "formation_energy_with_fermi_level_in_mid_gap_eV": 1.05, "growth_for_these_energies": {"chemical_potentials_from_elements_at_0_K_eV": {"N": -0.2}, "in_equilibrium_with": ["the phases into which the crystal would decompose, in its place", "elemental In", "solid InN from the Materials Project"]}, "unpaired_electrons": {"+3": 0, "+2": 1, "+1": 0}, "capture_of_a_carrier": {"charge_before": 2, "captures": "electron", "zero_phonon_line_eV": 1.62, "relaxation_energy_eV": 0.65, "mean_phonon_energy_meV": 34, "huang_rhys_factor": 19.3, "classical_barrier_to_nonradiative_capture_eV": 0.36, "emission_peak_if_radiative_eV": 0.97, "emission_width_at_300_K_eV": 0.46}}, "ground_state": {"method": "r²SCAN", "program": "our DFT code", "energy_above_hull_meV_per_atom": 12, "magnetic_order": "none"}, "notes_on_the_results": {"notes": ["Charges from +3 to −1 were calculated, in a supercell of 72 atoms whose images lie 10.2 Å apart. There, at one mean-value k-point, away from Γ, VASP relaxed 14 defect structures with PBEsol, and then, with r²SCAN, the best at each charge that the defect held. A relaxation stops, often at its first step in the second functional, once it is predicted to gain under 4 meV more in the first or 8 meV in the second, and that gain is counted. One that runs out of steps may have up to 50 meV left. The size correction (after Kumagai and Oba) uses a static permittivity of 10.5 to 12.1 by axis. Of two sites it is on the one that is lowest at a charge of +3, by 0.43 eV in PBEsol. Its other charges were started only there, and on another site its levels may differ.", "Aligned by the mean electrostatic potential, HSE06's valence-band top lies 0.55 eV below r²SCAN's, and its conduction-band bottom 0.13 eV above r²SCAN's, whose gap is 1.38 eV with the supercell's settings. Unless it is said below, a deep level stays put while those edges move, so its depth changes by that edge's shift.", "The level (+1/0) is shallow: no deeper state of its electron was found by a search that began in PBEsol, and a hydrogen-like model with a calculated band mass of 0.17 free-electron masses binds it by roughly 0.019 eV.", "At a charge of +3, its nearest Al (at first 1.89 Å away) moves about 0.45 Å outwards, and its 3 nearest In (at first 2.17 Å away) move about 0.35 Å outwards. At a charge of +2, with one unpaired electron, its nearest Al (at first 1.89 Å away) moves about 0.35 Å outwards, and its 3 nearest In (at first 2.17 Å away) move about 0.15 Å outwards. At a charge of +1, its nearest Al (at first 1.89 Å away) moves about 0.3 Å outwards, and its 3 nearest In (at first 2.17 Å away) move about 0.05 Å inwards.", "By these energies the crystal can't form from N₂ at 1000 K and 1 bar (−1.03 eV for N), so, of the growths that its competing phases allow, the one that needs the least of that gas is taken, whether or not it is the best. These energies put the crystal 12 meV per atom above its competing phases of other formulas, which is within the functional's error, so it is taken as level with them, which narrows the chemical potentials' range or fixes them.", "At a charge of +2 the defect can capture an electron from the conduction-band bottom, which frees 1.62 eV. The atoms then move, by 3.8 amu^½ Å in mass-weighted distance, and give 0.65 eV to phonons, so the emission peaks at 0.97 eV. Of that relaxation, 0.12 eV is the correction for the cell's size, mostly for the ions' polarisation beyond it. The motion and its forces are only those within the cell. By the forces that set off that motion, the phonons' mean energy is 34 meV, and so the Huang–Rhys factor is 19. That makes the band 0.35 eV wide at half its height in the cold, and 0.46 eV at 300 K. The two states' parabolas cross 0.36 eV up, which is the classical barrier to capture without light. Any error in HSE06's gap passes into these energies. Stiff modes rule the phonons' mean energy, so the Huang–Rhys factor is a lower bound. In our tests in GaN, this method's emission peaks were 0.15 to 0.9 eV too low.", "No search was made for a distortion that traps its electron on the host's atoms, and one so light is taken to stay free.", "With the Fermi level at the valence-band top, the formation energy is 5.83 eV at a charge of −1. By these runs that charge is never stable, and in a larger cell the defect may not keep it.", "With the Fermi level less than 0.25 eV above the valence-band top its energy is below zero, so it would form until it had pushed the Fermi level back.", "The level (+3/+2) lies inside r²SCAN's own valence band, and would leave the gap if it moved with that edge to HSE06's. The level (+2/+1) lies inside r²SCAN's own valence band, and would leave the gap if it moved with that edge to HSE06's. The charge +2 is stable by only 0.05 eV, which is within this method's error, so it may not be stable at all."]}, "run_times": {"this_property": ["Our DFT code, r²SCAN single point (12 atoms, 72 k-points): 8 s on 4 vCPUs (Intel Xeon Platinum 8259CL).", "Our DFT code, HSE06 single point with band energies (12 atoms, 90 k-points, bands at 1 k-point): 50 s on 16 vCPUs (AMD EPYC).", "Our DFT code, r²SCAN single point with band energies (12 atoms, 150 k-points, bands at 4 k-points): 12 s on 4 vCPUs (AMD EPYC).", "Our DFT code, r²SCAN DFPT Γ-point phonons, permittivity and Born charges with their ground state (12 atoms, 144 k-points, 576-point k-mesh for the density and further k-points of its own for the field's response): 8.1 min on 4 vCPUs (Intel Xeon 6975P-C).", "pydefect, finite-size charge corrections, 19 runs: 2 to 4 s each on 4 vCPUs, summing to 49 s.", "Its runs, timed or not, include those on the perfect crystal, and any on an element, but not those behind its hull of competing phases."]}}